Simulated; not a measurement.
{"formula": "CaNb2O6", "space_group": "C2/m", "property": "surface energy and band edges", "of": {"face": "(1 0 -1)", "termination": "O, with O at 0.26 Å and NbO at 0.86 Å beneath it as cut"}, "method": {"name": "r²SCAN on a slab, with HSE06 for the band edges that are marked so", "program": "dft", "known_error": "In our tests on ten faces, ionisation energies were on average 0.4 eV off in HSE06 and 0.8 in r²SCAN, and up to 1.1 and 1.7 too low (MgO), and seven faces' affinities 0.3 and 0.4 eV off on average, and up to 0.9 and 1.2; the surface energy is untested."}, "notes": ["The band edges are the crystal's own, and leave out the face's states in the gap.", "The cut breaks 5.6 Ca–O (2.33 Å) and 5.6 Nb–O (2.23 Å) bonds per nm², for the two new faces together.", "The slab is bare and stoichiometric. A learned potential (PET-OMat) chose its cut and starting positions, from which r²SCAN relaxed it, with its middle held. A reconstruction may have been missed.", "The remaining notes are on the crystal's structure and ground state.", "In a wide-gap oxide of Ti, V, Nb, Ta, Mo or W, the gap in r²SCAN is typically 0 to 15% below the measured edge of absorption, by our tests."], "structure": {"cell": {"a": 9.99, "b": 3.816, "c": 7.229, "beta": 115.86}, "sites": [["Ca", "2a", 0, 0, 0], ["Nb", "4i", 0.1799, 0, 0.6305], ["O", "4i", 0.0182, 0, 0.6888], ["O", "4i", 0.2994, 0, 0.432], ["O", "4i", 0.3377, 0, 0.8804]], "relaxed_in": "r²SCAN", "starting_structure": "a calculated one from the Alexandria database", "slab": {"atoms": 45, "thickness_A": 17.2, "surface_cell": {"a": 3.82, "b": 9.44, "gamma": 90.0}}}, "values": {"surface_energy_J_per_m2": 0.65, "ionisation_energy_eV": 7.57, "electron_affinity_eV": 3.39, "ionisation_energy_hse06_eV": 8.33, "electron_affinity_hse06_eV": 3.06, "gap_at_face_eV": 3.58, "filled_surface_states_above_valence_top_eV": 0.6, "tensile_surface_stress_averaged_over_directions_N_per_m": 1.8, "outer_atoms_move_out_from_slab_middle_A": {"O": -0.04}}, "ground_state": {"method": "r²SCAN", "program": "dft", "energy_above_hull_meV_per_atom": 16, "magnetic_order": "none"}, "notes_on_the_results": {"notes": ["The remaining notes are on the crystal's structure and ground state.", "The crystal lies 16 meV per atom above another structure of this formula, a measured one (COD 9000191) in space group Pbcn."]}, "run_times": {"this_property": ["The learned potential PET-OMat, first guess at the structure, which DFT may not use (9 atoms): 11 s on 4 vCPUs (AMD EPYC).", "The learned potential PET-OMat, screening and relaxations of candidate slabs, 3 runs (at most 128 atoms): from 68 s (1 face) to 6.6 min (13 faces) on 16 vCPUs, summing to 9.1 min.", "r²SCAN relaxation in a fixed cell, 8 runs (cell with vacuum): from 9 s (18 atoms, 15 k-points, 5 steps) to 35 s (81 atoms, 6 k-points, 8 steps) on 16 vCPUs (AMD EPYC), summing to 2.7 min.", "r²SCAN single point, 10 runs: from 9 s (9 atoms, 126 k-points) to 29 s (54 atoms, 4 k-points, cell with vacuum) on 4 vCPUs (AMD EPYC), summing to 2.8 min.", "r²SCAN single point, 6 runs (cell with vacuum): from 12 s (27 atoms, 36 k-points) to 23 s (81 atoms, 9 k-points) on 16 vCPUs (AMD EPYC), summing to 1.7 min.", "r²SCAN single point with band energies, 4 runs (cell with vacuum): from 21 s (27 atoms, 36 k-points, bands at 43 k-points) to 47 s (81 atoms, 9 k-points, bands at 17 k-points) on 16 vCPUs (AMD EPYC), summing to 2.4 min.", "r²SCAN single point with band energies, 2 runs (9 atoms, bands at 1 k-point): 4 s (50 k-points) and 4 s (81 k-points) on 4 vCPUs (AMD EPYC).", "HSE06 single point with band energies (9 atoms, 50 k-points, bands at 6 k-points): 11 s on 16 vCPUs (AMD EPYC).", "HSE06 single point, 4 runs (cell with vacuum): from 21 s (18 atoms, 16 k-points) to 95 s (54 atoms, 4 k-points) on 16 vCPUs, summing to 3.2 min.", "Together these used 5.3 vCPU-hours.", "These runs were for 4 cuts of its faces together."]}}